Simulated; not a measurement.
{"material": "CoZn₁₃ on SiGe(110)", "family": "metallic compounds on silicon and germanium", "design": {"semiconductor": "SiGe", "face": "(110)", "contact": "CoZn13"}, "name": "CoZn₁₃ on SiGe(110)", "semiconductor": "SiGe", "semiconductor_face": "(110)", "contact": "CoZn13", "contact_structure": "relaxed from COD 2310277", "contact_space_group": "C2/m", "spin": "none, so any magnetic order is left out", "terminating_element": null, "segregated_element": null, "method": "Periodic cells of alternating semiconductor and contact, each with two interfaces and its own orientation of the contact, which takes the strain. The learned potential PET-MAD chose each cell's endings and arrangement. Our DFT code then relaxed all but the semiconductor's middle in r²SCAN (PAW, 480 eV). A barrier joins r²SCAN's Fermi level to the bulk's HSE06 band edges through the electrostatic potential in that middle, with spin–orbit coupling in the valence edge. It and the interface energy are means of the cell's two interfaces. The interface energy is against the bulk semiconductor and the strained contact, whose strain energy is the learned potential's, at the chemical potentials given, which are in the middle of any range that is left free, and against the pure element for any added atoms. That with no reservoir has each cell at the potentials that favour it least, of those that the two crystals allow. A relaxation has settled once its forces are under 0.12 eV/Å and the next step promises under 0.03 eV, or once they are under 0.35 eV/Å and two steps have gained under 0.03 eV.", "check_against_measurements": {"summary": "This method failed its comparison with measurements on such contacts. Against published barriers of 12 compound contacts on Si and Ge, half of them sputtered nitrides and most with one reading, it was 0.30 eV off (root mean square). The difference between two contacts was 0.36 eV off, which is worse than the 0.26 eV of predicting none, and had the right sign in only 7 of 18 pairs that differ by 0.2 eV or more. Three of the nitrides, including the worst miss, had an amorphous layer at the interface, which the calculation lacks, but it fails without them too. SiGe and interface energies are unchecked. So these values are this method's, and aren't known to be a real contact's.", "properties": {}}, "notes": ["with one cell, the barrier is that of the arrangement found, and another search could give a different one", "every interface is clean and at 0 K; the search lets the outer 3 to 4 Å of each crystal mix, which for a reactive metal can take up most or all of the contact, as that may be only 11 Å thick", "the search is short and can miss the lowest arrangement, and the barriers have no image lowering or band bending", "the k-mesh is shifted to leave out the zone's centre, so states at a band's very edge aren't sampled; a negative barrier means that the Fermi level lies in the band, and its size is rough", "VASP supplied the band edges' small steps from the k-mesh to the true extrema, and the spin–orbit shift", "SiGe is an ordered crystal, which stands for the alloy with equal parts"], "electron_barrier_eV": 0.78, "hole_barrier_eV": 0.25, "hse06_band_gap_eV": 1.03, "interface_energy_J_per_m2": 0.75, "interface_energy_with_no_reservoir_J_per_m2": 0.82, "values_are": "means over the cells", "cells_without_a_result": 0, "barrier_standard_error_eV": 0.14, "barrier_standard_error_is": "from the 0.14 eV by which such a contact's cells usually scatter", "chemical_potentials_against_the_elements_eV": {"Si": 0.01, "Ge": 0.01, "Co": -0.44, "Zn": -0.02}, "cells": [{"contact_face": "(001)", "contact_strains_percent": [5.4, 4.6], "area_angstrom2": 43.5, "formula": "Co4Ge26Si26Zn41", "electron_barrier_eV": 0.78, "hole_barrier_eV": 0.25, "interface_energy_J_per_m2": 0.75, "rough_electron_barriers_at_the_semiconductors_upper_and_lower_faces_from_the_field_in_its_middle_eV": [0.87, 0.7], "k_mesh": [4, 4, 1], "largest_force_eV_per_angstrom": 0.088, "relaxation_settled": true, "thickest_mixed_layer_angstrom": 0.0, "contact_atoms": 45, "contact_atoms_over_3.6_angstrom_from_the_semiconductors": 30, "structure_from_the_learned_potential": {"lattice_angstrom": [[3.921, 5.545, 0.0], [-3.921, 5.545, 0.0], [-0.01, -3.497, 40.501]], "species": ["Zn", "Zn", "Zn", "Zn", "Zn", "Zn", "Zn", "Co", "Zn", "Zn", "Si", "Si", "Ge", "Ge", "Ge", "Ge", "Si", "Si", "Si", "Si", "Ge", "Ge", "Si", "Si", "Ge", "Ge", "Si", "Si", "Ge", "Ge", "Si", "Si", "Ge", "Ge", "Si", "Si", "Ge", "Ge", "Si", "Si", "Ge", "Ge", "Si", "Si", "Ge", "Ge", "Si", "Si", "Ge", "Ge", "Ge", "Ge", "Si", "Si", "Si", "Si", "Ge", "Ge", "Ge", "Ge", "Si", "Si", "Zn", "Co", "Zn", "Zn", "Zn", "Zn", "Zn", "Zn", "Zn", "Zn", "Zn", "Zn", "Zn", "Zn", "Zn", "Co", "Zn", "Zn", "Zn", "Zn", "Zn", "Zn", "Zn", "Zn", "Zn", "Zn", "Zn", "Zn", "Zn", "Co", "Zn", "Zn", "Zn", "Zn", "Zn"], "cartesian_positions_angstrom": [[0.003, 4.983, -15.864], [0.005, 9.113, -15.532], [0.003, 2.345, -15.545], [1.726, 7.281, -14.516], [-1.713, 7.278, -14.52], [2.079, 4.59, -13.971], [-2.072, 4.594, -13.973], [0.003, 8.483, -13.211], [0.006, 6.023, -13.183], [0.004, 1.392, -13.135], [-1.889, 8.114, -11.998], [1.899, 8.126, -11.997], [0.008, 10.279, -11.896], [0.01, 4.045, -11.773], [1.921, 6.949, -9.844], [-1.909, 6.947, -9.843], [0.006, 5.486, -9.82], [0.006, 0.081, -9.727], [1.948, 8.317, -7.867], [-1.939, 8.316, -7.867], [0.006, 4.138, -7.839], [0.005, 9.715, -7.824], [-3.919, 5.56, -5.871], [0.002, 5.534, -5.885], [-1.948, 6.935, -5.893], [1.955, 6.935, -5.893], [-1.96, 8.317, -3.921], [-1.96, 2.772, -3.921], [0.0, 9.703, -3.921], [0.0, 4.158, -3.921], [0.0, 0.0, -1.96], [0.0, 5.545, -1.96], [-1.96, 6.931, -1.96], [1.96, 6.931, -1.96], [-1.96, 8.317, 0.0], [-1.96, 2.772, 0.0], [0.0, 9.703, 0.0], [0.0, 4.158, 0.0], [-3.921, 5.545, 1.96], [0.0, 5.545, 1.96], [-1.96, 6.931, 1.96], [1.96, 6.931, 1.96], [1.96, 2.772, 3.921], [-1.96, 2.772, 3.921], [0.0, 9.703, 3.921], [0.0, 4.158, 3.921], [-3.924, 5.556, 5.865], [-0.004, 5.536, 5.895], [-1.958, 6.934, 5.893], [1.954, 6.934, 5.894], [-0.005, 9.693, 7.799], [-0.004, 4.156, 7.868], [1.952, 8.309, 7.872], [-1.964, 8.309, 7.872], [-0.009, 11.145, 9.706], [-0.009, 5.501, 9.862], [-1.928, 6.946, 9.856], [1.912, 6.946, 9.856], [-0.007, 9.935, 11.721], [-0.008, 4.183, 11.883], [-1.958, 8.243, 11.932], [1.931, 8.249, 11.932], [-0.014, 1.069, 12.844], [-0.014, 8.371, 13.31], [-0.007, 5.796, 13.766], [-2.074, 7.348, 14.273], [2.053, 7.362, 14.279], [2.517, 4.483, 14.586], [-2.548, 4.485, 14.593], [-0.013, 3.673, 15.422], [-0.016, 7.949, 15.652], [-0.012, 1.006, 15.9], [-1.404, 5.761, 16.446], [1.378, 5.756, 16.442], [-1.738, 2.789, 17.044], [1.71, 2.794, 17.052], [-0.012, 10.012, 17.444], [-0.014, 7.334, 17.957], [-0.016, 4.699, 18.43], [-2.217, 6.286, 18.84], [2.197, 6.283, 18.836], [1.376, 8.886, 19.407], [-1.392, 8.887, 19.409], [-0.009, 2.594, 19.947], [-0.009, 6.79, 20.29], [-0.009, 10.995, 20.572], [-1.395, 4.694, 21.133], [1.379, 4.692, 21.133], [2.219, 7.289, 21.698], [-2.236, 7.295, 21.705], [-0.008, 8.884, 22.098], [-0.01, 6.245, 22.633], [-0.008, 3.57, 23.091], [-2.156, 5.257, 23.511], [2.145, 5.26, 23.506], [1.425, 7.84, 24.071], [-1.437, 7.837, 24.078]]}, "structure_relaxed_in_r2scan": {"lattice_angstrom": [[3.921, 5.545, 0.0], [-3.921, 5.545, 0.0], [-0.01, -3.582, 40.59]], "species": ["Zn", "Zn", "Zn", "Zn", "Zn", "Zn", "Zn", "Co", "Zn", "Zn", "Si", "Si", "Ge", "Ge", "Ge", "Ge", "Si", "Si", "Si", "Si", "Ge", "Ge", "Si", "Si", "Ge", "Ge", "Si", "Si", "Ge", "Ge", "Si", "Si", "Ge", "Ge", "Si", "Si", "Ge", "Ge", "Si", "Si", "Ge", "Ge", "Si", "Si", "Ge", "Ge", "Si", "Si", "Ge", "Ge", "Ge", "Ge", "Si", "Si", "Si", "Si", "Ge", "Ge", "Ge", "Ge", "Si", "Si", "Zn", "Co", "Zn", "Zn", "Zn", "Zn", "Zn", "Zn", "Zn", "Zn", "Zn", "Zn", "Zn", "Zn", "Zn", "Co", "Zn", "Zn", "Zn", "Zn", "Zn", "Zn", "Zn", "Zn", "Zn", "Zn", "Zn", "Zn", "Zn", "Co", "Zn", "Zn", "Zn", "Zn", "Zn"], "cartesian_positions_angstrom": [[0.003, 5.019, -15.982], [0.004, 9.105, -15.571], [0.002, 2.405, -15.533], [1.736, 7.292, -14.478], [-1.73, 7.293, -14.48], [2.084, 4.595, -14.04], [-2.073, 4.593, -14.047], [0.004, 8.503, -13.238], [0.003, 5.974, -13.28], [0.004, 1.414, -13.087], [-1.851, 8.189, -11.93], [1.857, 8.192, -11.928], [0.006, 10.2, -11.823], [0.004, 4.051, -11.774], [1.903, 6.945, -9.835], [-1.895, 6.944, -9.836], [0.004, 5.457, -9.783], [0.003, 0.096, -9.691], [1.942, 8.306, -7.848], [-1.936, 8.306, -7.849], [0.003, 4.12, -7.819], [0.003, 9.71, -7.808], [-3.919, 5.553, -5.867], [0.002, 5.528, -5.876], [-1.949, 6.93, -5.884], [1.953, 6.93, -5.884], [-1.96, 8.317, -3.921], [-1.96, 2.772, -3.921], [0.0, 9.703, -3.921], [0.0, 4.158, -3.921], [0.0, 0.0, -1.96], [0.0, 5.545, -1.96], [-1.96, 6.931, -1.96], [1.96, 6.931, -1.96], [-1.96, 8.317, 0.0], [-1.96, 2.772, 0.0], [0.0, 9.703, 0.0], [0.0, 4.158, 0.0], [-3.921, 5.545, 1.96], [0.0, 5.545, 1.96], [-1.96, 6.931, 1.96], [1.96, 6.931, 1.96], [1.96, 2.772, 3.921], [-1.96, 2.772, 3.921], [0.0, 9.703, 3.921], [0.0, 4.158, 3.921], [-3.923, 5.55, 5.86], [-0.003, 5.534, 5.887], [-1.959, 6.935, 5.888], [1.954, 6.935, 5.888], [-0.005, 9.687, 7.787], [-0.005, 4.157, 7.854], [1.955, 8.31, 7.858], [-1.964, 8.309, 7.858], [-0.006, 11.136, 9.673], [-0.007, 5.511, 9.828], [-1.937, 6.947, 9.842], [1.924, 6.947, 9.842], [-0.007, 9.994, 11.757], [-0.008, 4.188, 11.853], [-1.954, 8.238, 11.917], [1.938, 8.239, 11.918], [-0.01, 1.153, 12.874], [-0.009, 8.358, 13.252], [-0.009, 5.792, 13.76], [-2.035, 7.346, 14.257], [2.016, 7.348, 14.258], [2.523, 4.506, 14.49], [-2.547, 4.508, 14.492], [-0.011, 3.635, 15.299], [-0.011, 7.947, 15.612], [-0.01, 1.004, 15.853], [-1.386, 5.738, 16.42], [1.365, 5.738, 16.419], [-1.747, 2.817, 17.01], [1.725, 2.817, 17.01], [-0.01, 9.98, 17.356], [-0.01, 7.346, 17.966], [-0.011, 4.738, 18.451], [-2.216, 6.299, 18.807], [2.196, 6.298, 18.806], [1.372, 8.917, 19.38], [-1.39, 8.919, 19.379], [-0.008, 2.613, 19.979], [-0.01, 6.808, 20.311], [-0.01, 11.018, 20.583], [-1.395, 4.696, 21.157], [1.377, 4.696, 21.157], [2.246, 7.312, 21.784], [-2.263, 7.311, 21.786], [-0.009, 8.878, 22.135], [-0.009, 6.24, 22.665], [-0.007, 3.564, 23.14], [-2.155, 5.215, 23.568], [2.142, 5.217, 23.565], [1.393, 7.804, 24.15], [-1.408, 7.803, 24.153]]}}], "notes_on_the_results": {"notes": ["the search could add or remove atoms at the chemical potentials given, as if from a reservoir, and the interface energy includes what that gained; had the two crystals been their only source, with pure elements left over, the same cells would give 0.82 J/m², or less if those elements reacted in turn"]}, "run_times": ["structure search with the learned potential PET-MAD (97 atoms): 529 s on 16 vCPUs (AMD EPYC).", "r²SCAN relaxation in our DFT code (97 atoms): 52 s on 16 vCPUs (AMD EPYC).", "r²SCAN single point in our DFT code (97 atoms): 230 s on 16 vCPUs (AMD EPYC)."]}